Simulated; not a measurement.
{"formula": "FeNi2Rh", "space_group": "P4/mmm", "property": "surface energy and work function", "of": {"face": "(0 0 1)", "terminations": ["FeRh, with 2 Ni at 1.84 Å beneath it as cut", "2 Ni, with FeRh at 1.84 Å beneath it as cut"]}, "method": {"name": "r²SCAN on a slab", "program": "dft", "known_error": "In our r²SCAN tests on four faces of Fe and Ni, work functions were 0.25 to 1.0 eV too low, and Fe's mean surface energy matched measurement; other magnets' are untested."}, "notes": ["The slab was started in the crystal's magnetic order, and no other was tried at the face.", "The surface stress is rough: in our test on one face of a metal, it went from 0.8 to 1.9 N/m with the mesh and the thickness.", "The moments are sizes, for each element's outermost atoms, however deep those lie. Each is within a sphere whose radius is about 0.4 of its atom's shortest bond, so a change in that bond at the face changes the value by that alone.", "The cut breaks 30.9 Fe–Ni (2.57 Å) and 30.9 Ni–Rh (2.57 Å) bonds per nm², for the two new faces together.", "The slab's two sides differ, so its energy and stress are their means, and any pair of numbers is in the order of the terminations.", "The slab is bare and stoichiometric. A learned potential (PET-OMat) chose its cut and starting positions, from which r²SCAN relaxed it, with its middle held. A reconstruction may have been missed, and no other thickness was tried.", "The remaining notes are on the crystal's structure and ground state.", "r²SCAN can give a metal moments that are too large, or that the real one lacks, and can choose the wrong order."], "caution": "The crystal's structure or ground state is in some doubt; see the notes after the results.", "structure": {"cell": {"a": 3.595, "c": 3.676}, "sites": [["Fe", "1a", 0, 0, 0], ["Ni", "2e", 0, 0.5, 0.5], ["Rh", "1c", 0.5, 0.5, 0]], "relaxed_in": "r²SCAN", "starting_structure": "a calculated one from the Alexandria database", "slab": {"atoms": 12, "thickness_A": 11.0, "surface_cell": {"a": 3.6, "b": 3.6, "gamma": 90.0}}}, "values": {"mean_surface_energy_J_per_m2": 2.52, "work_function_eV": [5.04, 4.48], "mean_tensile_surface_stress_averaged_over_directions_N_per_m": 2.0, "outer_atoms_move_out_from_slab_middle_A": [{"Fe": -0.12, "Rh": 0.04}, {"Ni": -0.08}], "moment_within_spheres_of_topmost_atoms_μB": [{"Fe": 3.39, "Rh": 0.93, "Ni": 0.92}, {"Fe": 3.24, "Rh": 0.81, "Ni": 0.9}], "their_moment_within_spheres_in_the_crystal_μB": [{"Fe": 3.27, "Rh": 0.78, "Ni": 0.88}, {"Fe": 3.27, "Rh": 0.78, "Ni": 0.88}]}, "ground_state": {"method": "r²SCAN", "program": "dft", "energy_above_hull_meV_per_atom": 0, "magnetic_order": "ferromagnetic"}, "notes_on_the_results": {"notes": ["The remaining notes are on the crystal's structure and ground state.", "The ground state leaves out spin–orbit coupling, which is strong on Rh, and can change or remove the moments, and with them the order and any gap."]}, "run_times": {"this_property": ["The learned potential PET-OMat, first guess at the structure, which DFT may not use (4 atoms): 7 s on 4 vCPUs (AMD EPYC).", "The learned potential PET-OMat, screening and relaxations of candidate slabs, 3 runs (at most 96 atoms): from 17 s (1 face) to 67 s (13 faces) on 16 vCPUs, summing to 1.7 min.", "r²SCAN relaxation in a fixed cell, 3 runs (spin-polarised, cell with vacuum): from 26 s (12 atoms, 121 k-points, 5 steps) to 43 s (20 atoms, 64 k-points, 4 steps) on 16 vCPUs (Intel Xeon), summing to 1.8 min.", "r²SCAN single point, 3 runs (spin-polarised, cell with vacuum): from 21 s (12 atoms, 256 k-points) to 88 s (12 atoms, 240 k-points) on 16 vCPUs, summing to 2.6 min.", "r²SCAN single point, 3 runs (4 atoms, spin-polarised): from 32 s (4,608 k-points) to 2.1 min (3,751 k-points) on 4 vCPUs (AMD EPYC), summing to 3.5 min.", "Together these used 1.9 vCPU-hours.", "These runs were for 3 cuts of its faces together."]}}